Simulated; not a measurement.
{"formula": "Ru5CuAl6", "space_group": "Immm", "property": "Bader charges", "method": {"name": "r²SCAN, with Bader's analysis of the density", "program": "our DFT code", "known_error": "In our tests on over 100 crystals, our DFT code's and VASP's mean charges of an element differed by 0.01 e in the median, and by about 0.3 e at most, in perchlorates, where our DFT code's match a calculation with all the electrons."}, "notes": ["Sites are numbered by element in the order of the structure's list, and are given only where an element's atoms differ by 0.05 e or more.", "A Bader charge is not an oxidation state: in a salt it's usually smaller, and in an alloy it also counts how the atoms share the space.", "Our own script averages the atoms' charges, and gives any maximum of the density on a bond between two like atoms of a non-metal or metalloid to those atoms.", "Electrons between the atoms, as in an electride, count as an atom's unless the density has a maximum there."], "values": {"mean_charges_e": {"Ru": -2.3, "Cu": -0.6, "Al": 2.01}, "charges_of_unlike_sites_e": {"Ru1": -2.35, "Ru2": -2.17, "Ru3": -2.4}, "mean_basin_volumes_Å3": {"Ru": 22.5, "Cu": 14.5, "Al": 5.2}}, "structure": {"cell": {"a": 4.194, "b": 6.024, "c": 12.535}, "sites": [["Ru", "2a", 0, 0, 0], ["Ru", "4i", 0, 0, 0.345], ["Ru", "4j", 0.5, 0, 0.1693], ["Cu", "2d", 0.5, 0, 0.5], ["Al", "4h", 0, 0.2673, 0.5], ["Al", "8l", 0, 0.242, 0.1709]], "relaxed_in": "r²SCAN", "starting_structure": "a calculated one from the Alexandria database"}, "ground_state": {"method": "r²SCAN", "program": "our DFT code", "energy_above_hull_meV_per_atom": 0, "magnetic_order": "none"}, "run_times": {"this_property": ["Our DFT code, r²SCAN single point with Bader charges (12 atoms, 540 k-points): 33 s on 4 vCPUs (AMD EPYC)."]}}